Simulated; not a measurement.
{"formula": "NaY(SeO3)2", "space_group": "Pna2_1", "property": "band gap", "method": {"name": "HSE06, without phonons or spin–orbit coupling, but for the values that name the coupling", "program": "dft", "known_error": "In our tests on crystals other than halides to which it gave 4 to 6 eV, HSE06 missed 14 measured band gaps by 0.4 eV on average, nearly always too narrow, and 28 edges of absorption by as much, either way."}, "notes": ["HSE06's band edges were sought on its k-mesh, at points where the ground state's bands lie at or near their edges, and where its own levels pointed to a narrower gap. So a place that symmetry doesn't fix is usually taken from those bands, and is only rough.", "Coordinates of k are in the reciprocal axes of the conventional cell."], "values": {"band_gap_eV": 5.69, "gap_type": "direct", "valence_top_at": "near k = (0.5, 0.48, 0.39)", "conduction_bottom_at": "near k = (0.5, 0.48, 0.39)", "least_direct_gap_eV": 5.69, "band_gap_with_spin_orbit_eV": 5.68}, "structure": {"cell": {"a": 12.778, "b": 8.523, "c": 5.398}, "sites": [["Na", "4a", 0.1188, 0.0105, 0], ["Y", "4a", 0.0845, 0.6764, 0.4484], ["Se", "4a", 0.0816, 0.2651, 0.5027], ["Se", "4a", 0.2029, 0.4694, 0.9554], ["O", "4a", 0.0153, 0.1481, 0.7017], ["O", "4a", 0.0155, 0.4353, 0.5864], ["O", "4a", 0.028, 0.2186, 0.2267], ["O", "4a", 0.1732, 0.9059, 0.403], ["O", "4a", 0.1999, 0.6289, 0.7667], ["O", "4a", 0.215, 0.5482, 0.2451]], "relaxed_in": "r²SCAN", "starting_structure": "a measured one from the Crystallography Open Database"}, "ground_state": {"method": "r²SCAN", "program": "dft", "energy_above_hull_meV_per_atom": 0, "band_gap_eV": 4.71, "magnetic_order": "none"}, "notes_on_the_results": {"notes": ["The gap with spin–orbit coupling is HSE06's, less the 0.01 eV that the coupling takes from the gap in r²SCAN on this structure."]}, "run_times": {"this_property": ["HSE06 single point with band energies, 2 runs (40 atoms, 18 k-points): 31 s (bands at 1 k-point) and 52 s (bands at 9 k-points) on 32 vCPUs (AMD EPYC).", "r²SCAN+SOC single point with band energies (40 atoms, 24 k-points, with a search for the band edges over many further k-points): 3.5 min on 16 vCPUs (AMD EPYC).", "Together these used 99 vCPU-minutes.", "Of these, the runs added for a study of the band edges with spin–orbit coupling (methods run: r²SCAN+SOC) used 55 vCPU-minutes.", "A calculation may also rest on runs that weren't added for it."]}}